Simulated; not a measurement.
{"material": "amorphous SiO₂/largely crystalline HfO₂ with an oxide layer of 75% Ba and 25% Cs", "family": "dipole layers between amorphous silica and largely crystalline hafnia", "design": {"dopant": "Ba", "codopant": "Cs", "share": 25}, "added_cations_1e14_per_cm2": {"Ba": 5.44, "Cs": 1.81}, "method": "Learned potentials made this structure. NEP89 quenched the two films, and PET-MAD relaxed them, and then, with every mass set to 25 u, melted the middle of the stack at 5000 K, held it at 3200 K for 4.5 ps, cooled it to 1400 K in 9 ps and then to 100 K, and relaxed it. r²SCAN at 500 eV (PAW, Γ point, dipole correction) then relaxed it for up to 12 steps, towards 0.12 eV/Å. Atoms tagged 0 stayed where the potentials put them, and those tagged 2 moved as one body. The undoped stacks' and crystalline oxides' values were calculated beforehand in the DFT code, with the same PAW files. A threshold shift is the vacuum step of a blank, which is the same stack with a layer of HfO₂, less this stack's.", "check_against_measurements": "This method missed its check: for six elements, differences between mean shifts were 0.32 V off, where 0.25 was allowed and predicting no change gives 0.44. That supports a large change's direction, and not its size. The other quantities are unchecked. No measured shift was compared for Ba. No measured shift was compared for Cs.", "limits": "There is no silicon channel, gate metal or fixed charge, and the layer was put at the interface by hand. The potentials have no explicit long-range electrostatics. PET-MAD's energies favour large dipoles more than r²SCAN's do, so it probably exaggerates differences between layers. The slab's free faces can set its gap. The melt's height is fixed by an assumed volume for each oxide, which the added thickness mostly repeats.", "note": "This is one small glass. Its step scatters from glass to glass by 0.6 to 1.2 V, depending on the layer, so only the mean of many is a prediction. A state's shares are as the DFT code divides it among the atoms, and another division would give other shares.", "zero_of_the_shifts": "The blank only adds HfO₂ to HfO₂, which should shift nothing, yet its vacuum step lies 0.26 ± 0.05 V from that of the stack with no layer, for an unknown cause. So the zero of these shifts is unsure by about that much, and those from the blank were mostly more negative than the measured ones.", "threshold_shift_of_all_cells_V": {"mean": -1.542, "standard_error": 0.089, "cells": 127, "mean_from_the_stack_with_no_layer": -1.273}, "r2SCAN": {"vacuum_step_hafnia_less_silica_eV": 0.34, "slab_gap_eV": 3.333, "highest_filled_state_shares": {"O": 0.9, "Si": 0.0, "Hf": 0.01, "Cs": 0.01, "Ba": 0.09}, "lowest_empty_state_shares": {"O": 0.7, "Si": 0.22, "Hf": 0.0, "Cs": 0.04, "Ba": 0.04}, "threshold_shift_V": -1.802, "largest_force_left_eV_per_angstrom": 1.447, "dopants": {"Ba": {"effective_coordination_number": 5.28, "oxygen_bond_angstrom": 2.678, "share_of_its_oxygens_on_Si": 0.2, "share_of_its_oxygens_on_Hf": 0.8}, "Cs": {"effective_coordination_number": 7.14, "oxygen_bond_angstrom": 3.095, "share_of_its_oxygens_on_Si": 0.93, "share_of_its_oxygens_on_Hf": 0.07}}, "Si_O_Si_bridges": 47, "oxygens_on_one_Si": 3, "O_O_bonds": 0}, "structure_from_the_learned_potentials": {"cell_angstrom": [10.5, 10.5, 30.0], "elements": "O Si O O O O O O O O O O O Si Si Si O O Si Si O O O O Si Si O Si Si O Si O Si O O O O Si O Si Si O O O Si O O O O O Si O O O O O O O Si O Si O Si O O Si Si Si Si O O O Hf O O Hf Hf O O O O O O O O O O O O Hf O O O Hf O Hf O O O O O O Hf O Hf O O Hf Hf Hf O O Hf O O O Hf Hf O O O O Hf O Hf Hf O Hf O Hf O Hf O O Hf Hf O O O Hf O O O Hf Cs Ba O O O Ba Ba Ba O Ba Cs O Ba O O", "tags": "011001110001000011001101111100011001001110000010100101100001111000110011111211222221112122211112112122211122112122221122112121221122211222111212111111111111111", "positions_angstrom": [[9.02, 7.674, 6.088], [8.146, 7.989, 12.154], [3.25, 7.572, 10.792], [6.569, 7.898, 8.698], [5.704, 0.952, 7.74], [3.304, 8.843, 13.19], [7.134, 6.768, 12.494], [2.649, 1.616, 9.832], [7.184, 9.766, 6.15], [5.627, 4.313, 5.522], [6.888, 3.154, 7.407], [9.508, 2.82, 12.368], [9.786, 10.264, 6.048], [10.114, 6.482, 6.426], [3.222, 9.884, 6.368], [6.782, 3.162, 5.778], [9.703, 7.771, 12.62], [1.794, 6.9, 12.907], [4.653, 4.762, 6.788], [9.652, 3.538, 6.063], [5.639, 6.134, 10.388], [0.702, 7.219, 10.531], [3.261, 10.345, 7.92], [5.82, 2.776, 9.79], [5.867, 5.882, 11.962], [2.01, 7.837, 9.774], [1.809, 9.477, 9.777], [0.398, 6.78, 12.068], [9.175, 4.836, 8.685], [6.327, 1.685, 5.288], [5.993, 0.391, 6.216], [7.027, 10.21, 10.074], [3.845, 10.389, 12.994], [0.166, 2.249, 5.921], [3.303, 5.57, 6.363], [10.457, 5.264, 12.291], [5.41, 5.811, 7.754], [2.508, 6.942, 6.78], [4.938, 10.139, 11.756], [5.695, 2.856, 11.404], [7.659, 8.886, 9.341], [2.224, 7.022, 8.373], [3.272, 8.268, 6.288], [9.987, 6.098, 8.018], [8.67, 9.215, 6.579], [1.891, 0.118, 5.747], [8.365, 8.057, 10.536], [4.352, 3.371, 7.624], [6.601, 1.588, 11.953], [10.084, 5.055, 5.616], [0.534, 0.724, 6.45], [9.856, 4.231, 10.035], [1.067, 7.062, 6.069], [2.547, 0.775, 12.305], [6.149, 4.265, 12.099], [8.748, 9.251, 8.2], [8.274, 3.358, 5.207], [9.363, 3.619, 7.646], [5.638, 2.512, 8.213], [4.099, 2.774, 11.742], [6.496, 10.478, 11.606], [7.474, 9.474, 12.521], [10.378, 3.821, 11.536], [4.597, 10.316, 5.648], [0.81, 0.624, 8.08], [6.348, 6.304, 8.954], [2.661, 2.118, 11.378], [3.265, 7.427, 12.411], [2.168, 0.381, 8.97], [7.698, 5.417, 8.949], [9.012, 8.081, 15.158], [1.452, 3.182, 11.499], [0.079, 8.0, 19.149], [5.641, 6.481, 19.005], [7.247, 8.965, 21.162], [1.959, 0.931, 24.361], [3.758, 2.75, 18.898], [7.658, 7.222, 17.452], [3.708, 7.33, 24.792], [3.708, 10.137, 24.733], [7.207, 10.139, 24.741], [7.21, 2.08, 24.791], [3.709, 4.887, 24.738], [5.191, 1.376, 19.452], [7.137, 3.694, 21.165], [3.693, 6.267, 20.81], [8.949, 4.934, 22.785], [9.202, 6.603, 19.655], [8.958, 7.655, 22.977], [8.958, 0.933, 24.363], [5.457, 10.182, 22.779], [7.632, 1.8, 17.506], [1.514, 9.394, 18.874], [5.632, 10.288, 20.559], [0.017, 0.987, 20.515], [1.959, 6.182, 24.365], [10.151, 0.815, 15.847], [5.548, 3.921, 19.032], [8.948, 10.183, 22.779], [8.707, 3.732, 19.084], [7.206, 4.89, 24.746], [5.458, 4.934, 22.784], [5.46, 0.932, 24.364], [4.328, 0.567, 14.296], [5.42, 5.225, 20.636], [3.725, 9.54, 20.94], [3.708, 2.078, 24.791], [0.209, 3.518, 23.265], [8.942, 6.446, 16.185], [2.114, 5.02, 20.675], [1.956, 4.929, 22.782], [7.445, 1.004, 20.522], [3.71, 8.768, 23.262], [1.959, 2.403, 22.973], [5.459, 7.655, 22.979], [1.956, 10.178, 22.778], [1.807, 10.438, 20.554], [8.822, 4.898, 20.671], [0.206, 10.137, 24.73], [0.21, 7.33, 24.791], [2.416, 1.367, 19.391], [0.222, 4.197, 21.137], [0.209, 8.767, 23.261], [2.065, 4.105, 18.798], [7.209, 3.523, 23.268], [8.99, 10.293, 20.734], [7.21, 7.331, 24.793], [3.709, 3.519, 23.265], [0.24, 7.32, 17.226], [7.053, 2.525, 19.212], [0.21, 2.078, 24.79], [8.957, 6.184, 24.368], [5.461, 2.405, 22.979], [7.157, 6.226, 20.973], [7.273, 7.588, 19.419], [5.46, 6.183, 24.369], [8.959, 2.407, 22.977], [0.208, 4.888, 24.736], [5.979, 9.194, 18.942], [1.428, 5.59, 17.465], [3.684, 3.683, 21.025], [1.959, 7.652, 22.975], [0.188, 8.897, 21.119], [7.208, 8.772, 23.265], [10.029, 0.316, 11.234], [7.626, 9.912, 16.612], [3.022, 6.219, 16.651], [10.497, 4.776, 16.333], [7.717, 5.14, 15.403], [3.702, 7.984, 18.628], [5.484, 5.134, 16.691], [0.068, 2.125, 18.124], [4.513, 6.405, 12.743], [0.752, 9.258, 15.342], [2.518, 2.916, 14.743], [8.925, 9.248, 18.99], [8.84, 2.936, 14.923], [1.449, 6.498, 19.39], [3.926, 3.008, 17.031]]}, "structure_after_r2SCAN": {"cell_angstrom": [10.5, 10.5, 30.0], "elements": "O Si O O O O O O O O O O O Si Si Si O O Si Si O O O O Si Si O Si Si O Si O Si O O O O Si O Si Si O O O Si O O O O O Si O O O O O O O Si O Si O Si O O Si Si Si Si O O O Hf O O Hf Hf O O O O O O O O O O O O Hf O O O Hf O Hf O O O O O O Hf O Hf O O Hf Hf Hf O O Hf O O O Hf Hf O O O O Hf O Hf Hf O Hf O Hf O Hf O O Hf Hf O O O Hf O O O Hf Cs Ba O O O Ba Ba Ba O Ba Cs O Ba O O", "tags": "011001110001000011001101111100011001001110000010100101100001111000110011111211222221112122211112112122211122112122221122112121221122211222111212111111111111111", "positions_angstrom": [[9.02, 7.674, 6.088], [8.145, 8.144, 12.495], [3.313, 7.641, 10.731], [6.569, 7.898, 8.698], [5.704, 0.952, 7.74], [3.341, 8.913, 13.118], [7.162, 6.786, 12.485], [2.655, 1.647, 9.788], [7.184, 9.766, 6.15], [5.627, 4.313, 5.522], [6.888, 3.154, 7.407], [9.496, 2.922, 12.416], [9.786, 10.264, 6.048], [10.114, 6.482, 6.426], [3.222, 9.884, 6.368], [6.782, 3.162, 5.778], [9.86, 7.905, 12.574], [1.87, 6.879, 12.799], [4.653, 4.762, 6.788], [9.652, 3.538, 6.063], [5.63, 6.102, 10.38], [0.735, 7.194, 10.458], [3.261, 10.345, 7.92], [5.797, 2.827, 9.776], [5.898, 5.946, 11.962], [2.032, 7.864, 9.754], [1.801, 9.497, 9.782], [0.44, 6.833, 12.011], [9.175, 4.836, 8.685], [6.327, 1.685, 5.288], [5.993, 0.391, 6.216], [7.003, 10.271, 10.006], [3.841, 10.464, 12.902], [0.166, 2.249, 5.921], [3.303, 5.57, 6.363], [10.436, 5.332, 12.248], [5.41, 5.811, 7.754], [2.508, 6.942, 6.78], [4.891, 10.271, 11.627], [5.644, 2.934, 11.38], [7.675, 8.871, 9.412], [2.224, 7.022, 8.373], [3.272, 8.268, 6.288], [9.987, 6.098, 8.018], [8.67, 9.215, 6.579], [1.891, 0.118, 5.747], [8.279, 8.183, 10.741], [4.352, 3.371, 7.624], [6.565, 1.686, 11.914], [10.084, 5.055, 5.616], [0.534, 0.724, 6.45], [9.802, 4.216, 10.032], [1.067, 7.062, 6.069], [2.519, 0.823, 12.248], [6.139, 4.306, 12.13], [8.748, 9.251, 8.2], [8.274, 3.358, 5.207], [9.363, 3.619, 7.646], [5.638, 2.512, 8.213], [4.045, 2.872, 11.693], [6.463, 10.58, 11.524], [7.418, 9.697, 12.516], [10.334, 3.878, 11.525], [4.597, 10.316, 5.648], [0.81, 0.624, 8.08], [6.348, 6.304, 8.954], [2.629, 2.174, 11.317], [3.303, 7.495, 12.346], [2.168, 0.381, 8.97], [7.698, 5.417, 8.949], [8.104, 8.298, 14.188], [1.39, 3.202, 11.433], [-1.029, 8.947, 18.69], [4.56, 7.442, 18.471], [6.159, 9.949, 20.67], [0.858, 1.905, 23.871], [2.658, 3.732, 18.491], [6.61, 8.158, 16.858], [2.607, 8.304, 24.303], [2.607, 11.111, 24.243], [6.106, 11.113, 24.251], [6.109, 3.054, 24.302], [2.607, 5.861, 24.248], [4.101, 2.358, 18.977], [6.03, 4.672, 20.657], [2.619, 7.25, 20.316], [7.847, 5.908, 22.295], [8.092, 7.556, 19.141], [7.856, 8.629, 22.487], [7.856, 1.907, 23.873], [4.356, 11.156, 22.29], [6.638, 2.691, 17.04], [0.402, 10.341, 18.336], [4.546, 11.272, 20.067], [-1.065, 1.918, 20.099], [0.858, 7.156, 23.876], [9.074, 1.275, 15.652], [4.456, 4.888, 18.506], [7.846, 11.157, 22.289], [7.583, 4.735, 18.557], [6.105, 5.864, 24.257], [4.356, 5.908, 22.294], [4.358, 1.906, 23.875], [4.356, 0.692, 14.17], [4.343, 6.192, 20.136], [2.63, 10.533, 20.432], [2.607, 3.052, 24.301], [-0.892, 4.492, 22.775], [7.872, 7.058, 15.736], [1.021, 6.028, 20.221], [0.855, 5.903, 22.293], [6.384, 1.99, 19.972], [2.609, 9.742, 22.772], [0.858, 3.377, 22.484], [4.357, 8.629, 22.49], [0.855, 11.152, 22.288], [0.71, 11.363, 20.065], [7.714, 5.865, 20.189], [-0.895, 11.111, 24.241], [-0.892, 8.304, 24.301], [1.328, 2.306, 18.925], [-0.887, 5.159, 20.644], [-0.892, 9.741, 22.771], [0.949, 5.064, 18.388], [6.107, 4.497, 22.778], [7.861, 11.248, 20.25], [6.109, 8.305, 24.304], [2.608, 4.493, 22.775], [-0.957, 8.142, 16.745], [5.96, 3.495, 18.665], [-0.891, 3.052, 24.3], [7.856, 7.158, 23.878], [4.36, 3.379, 22.489], [6.057, 7.215, 20.466], [6.173, 8.544, 18.89], [4.358, 7.157, 23.879], [7.857, 3.381, 22.487], [-0.894, 5.862, 24.246], [4.896, 10.164, 18.473], [0.364, 6.501, 17.012], [2.587, 4.664, 20.537], [0.857, 8.626, 22.486], [-0.898, 9.816, 20.609], [6.107, 9.746, 22.775], [9.884, 0.498, 11.108], [6.766, 10.781, 16.09], [1.836, 7.348, 16.169], [9.42, 5.563, 15.968], [6.623, 5.695, 15.138], [2.634, 8.991, 18.146], [4.302, 6.112, 16.183], [-0.994, 3.07, 17.794], [4.538, 6.482, 12.729], [-0.252, 9.771, 14.944], [1.83, 2.768, 14.476], [7.813, 10.179, 18.504], [7.832, 3.553, 14.641], [0.37, 7.482, 18.905], [2.662, 4.075, 16.628]]}, "run_times": ["melt and quench of 2 cells with the learned potential PET-MAD, 64 runs (159 atoms): 1,975 to 6,452 s each on 4 vCPUs (AMD EPYC, Intel Xeon).", "r²SCAN relaxation, 127 runs (159 atoms): 155 to 1,009 s each on 16 vCPUs (AMD EPYC, Intel Xeon).", "HSE06 single point, 4 runs (159 atoms): 439 to 896 s each on 16 vCPUs (AMD EPYC, Intel Xeon).", "r²SCAN relaxation (159 atoms): 468 s on 16 vCPUs (AMD EPYC)."]}